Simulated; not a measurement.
{"formula": "Sr4SbAsBr2", "space_group": "P2/m", "property": "Mössbauer parameters", "of": {"nucleus": "121Sb"}, "method": {"name": "r²SCAN+rVV10", "program": "dft", "known_error": "In our tests its isomer shifts missed 16 measured ones by 0.5 mm/s on average, and its quadrupole couplings missed 83 measured ones of various elements, three of them Sb's, by 10% in the median."}, "notes": ["The parameters are for atoms at rest. Velocities are for the γ ray of 37.13 keV. The coupling is eQVzz, for the ground level's tabulated quadrupole moment Q of −543 mb (Stone, IAEA, INDC(NDS)-0833, 2021).", "The isomer shift is against InSb, from the density at the nucleus by a straight line that is fitted to the measured shifts of 16 sites. In our tests that line put InSb itself at +0.47 mm/s, and not at zero. How well it ranks similar crystals hasn't been tested.", "Spin–orbit coupling is left out, which can move the gradients at and beside Sb. In our tests it moved some heavy elements' by next to nothing, and Bi's in Bi₂Se₃ by over half.", "The remaining notes are on the crystal's structure and ground state.", "The gap in r²SCAN+rVV10 is typically 20 to 30% too narrow, by our tests."], "structure": {"cell": {"a": 7.806, "b": 4.648, "c": 8.074, "beta": 110.2}, "sites": [["Sr", "2m", 0.2196, 0, 0.7311], ["Sr", "2n", 0.2234, 0.5, 0.2518], ["Sb", "1a", 0, 0, 0], ["As", "1f", 0, 0.5, 0.5], ["Br", "1e", 0.5, 0.5, 0], ["Br", "1g", 0.5, 0, 0.5]], "relaxed_in": "r²SCAN+rVV10", "starting_structure": "a calculated one from the Alexandria database"}, "values": {"sites": {"Sb": {"isomer_shift_mm_per_s": 1.56, "quadrupole_coupling_mm_per_s": -2.83, "Vzz_1e21_V_per_m2": 6.45, "asymmetry": 0.45, "Vzz_axis": "at 57° to its shortest bond (to Sr)"}}}, "ground_state": {"method": "r²SCAN+rVV10", "program": "dft", "energy_above_hull_meV_per_atom": 35, "magnetic_order": "none"}, "notes_on_the_results": {"notes": ["By Löwdin's projections, Sb's valence shell holds 1.44 s and 4.11 p electrons, of which the p orbital along the axis of Vzz holds 1.38 electrons, and the two across it 1.37 each on average. These counts move charge from anions to cations, so they compare only between sites with like neighbours, and to about 0.03 electron. In our tests an imbalance of under 0.2 electron followed the gradient poorly. In a few test crystals an s electron was worth about −19 mm/s of shift, and a p electron +1."]}, "run_times": {"this_property": ["r²SCAN+rVV10 single point with electric field gradients (8 atoms, 128 k-points): 38 s on 4 vCPUs (Intel Xeon).", "r²SCAN+rVV10 single point (8 atoms, 128 k-points): 48 s on 4 vCPUs (Intel Xeon).", "Together these used 5.7 vCPU-minutes."]}}